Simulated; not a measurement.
{"formula": "Rb2Bi2(SeO3)3F2", "space_group": "Cm", "property": "point defect", "of": {"defect": "O vacancy", "site": ["O", "2a", 0.1878, 0, 0.8135]}, "method": {"name": "r²SCAN supercell at one k-point, searched from several starting structures in PBEsol, corrected for its size, and set against HSE06's band edges", "program": "VASP 6.6.1, with our DFT code for the band edges and the permittivity, and pydefect 0.10.1 for the correction", "known_error": "Seven anion vacancies' levels were 0.6 eV from measured ones on average; formation energies were 0.5 eV off for Schottky and Frenkel pairs, nearly all in halides, and a like calculation of neutral oxygen vacancies was 0.8 eV off."}, "notes": ["The band edges are HSE06's, by our DFT code, 4.5 eV apart. Aligned by the mean electrostatic potential, HSE06's valence-band top lies 0.51 eV below r²SCAN's, and its conduction-band bottom 0.27 eV above r²SCAN's, whose gap is 3.75 eV with the supercell's settings. These values leave out spin–orbit coupling, which narrows the ground state's gap by 0.69 eV. Unless it is said below, a deep level stays put while those edges move, so its depth changes by that edge's shift.", "Only the nearest neighbours are listed, so longer bonds may be left out.", "The remaining notes are on the crystal's structure and ground state.", "With spin–orbit coupling a gap in r²SCAN is usually too narrow, so it needn't be nearer the real one than the gap without."], "caution": "Some of these results are doubtful; see the notes after them.", "values": {"stable_charges": null, "transition_levels": null, "formation_energy_with_fermi_level_at_valence_band_top_eV": null, "formation_energy_with_fermi_level_in_mid_gap_eV": null}, "structure": {"cell": {"a": 13.189, "b": 5.971, "c": 7.719, "beta": 92.91}, "sites": [["Rb", "2a", 0, 0, 0], ["Rb", "2a", 0.4246, 0, 0.3419], ["Bi", "2a", 0.1151, 0, 0.5226], ["Bi", "2a", 0.7115, 0, 0.1821], ["Se", "2a", 0.3088, 0, 0.8973], ["Se", "2a", 0.6117, 0, 0.7498], ["Se", "2a", 0.8432, 0, 0.5623], ["O", "2a", 0.1878, 0, 0.8135], ["O", "2a", 0.5843, 0, 0.9635], ["O", "2a", 0.9415, 0, 0.4246], ["O", "4b", 0.0378, 0.2849, 0.6683], ["O", "4b", 0.2723, 0.2842, 0.4775], ["O", "4b", 0.3092, 0.2237, 0.0357], ["F", "4b", 0.0973, 0.2522, 0.2669]], "relaxed_in": "r²SCAN", "starting_structure": "a measured one from the Crystallography Open Database"}, "ground_state": {"method": "r²SCAN", "program": "our DFT code", "energy_above_hull_meV_per_atom": 0, "magnetic_order": "none"}, "notes_on_the_results": {"notes": ["Charges from +2 to −2 were calculated, in a supercell of 54 atoms whose images lie 9.8 Å apart. There, at one mean-value k-point, away from Γ, VASP relaxed eleven defect structures with PBEsol, and then, with r²SCAN, the best at each charge that the defect held. A relaxation stops, often at its first step in the second functional, once it is predicted to gain under 4 meV more in the first or 8 meV in the second, and that gain is counted. One that runs out of steps may have up to 50 meV left. The size correction (after Kumagai and Oba) uses a static permittivity of 11 to 39 by axis. Of three sites it is on the one that is lowest at a charge of +2, by 0.30 and 0.98 eV in PBEsol. Its other charges were started only there, and on another site its levels may differ. Of the six sites that O has, only three were calculated.", "The defect's levels aren't settled, since at a charge of −2 the whole cell rearranged. Started from the same rearrangement, the perfect supercell gains nothing that matters in PBEsol, so the rearrangement is the defect's own, and reaches too far for this cell.", "The study goes on without counting those runs of the defect, so none of the numbers below is settled. That leaves no calculated state at a charge of −2, though one there may be stable. It may lie far lower, so any formation energy below may be far too high, and any charge beyond those that were calculated is a guess. As the Fermi level rises through the gap, the defect's charge goes from +2 to +1, then 0, then −1. (+2/+1) lies 1.43 eV above the valence-band top and 3.10 eV below the conduction-band bottom. (+1/0) lies 2.07 eV above the valence-band top and 2.45 eV below the conduction-band bottom. (0/−1) lies 3.78 eV above the valence-band top and 0.74 eV below the conduction-band bottom.", "At a charge of +2, one O atom nearby moves 1.4 Å, to lie between two empty sites, and then has 2 Se at 1.80 to 1.92 Å. At a charge of +1, with one unpaired electron and 92% of the atoms' spin on one Se and two O, its nearest Se (at first 1.69 Å away) moves about 0.2 Å inwards. At a charge of 0, its nearest Se (at first 1.69 Å away) moves about 0.3 Å inwards. At a charge of −1, with one unpaired electron and 93% of the atoms' spin on one Se and two O, its nearest Se (at first 1.69 Å away) moves about 0.3 Å inwards.", "Formation energy, not settled: 1.01 eV with the Fermi level in mid-gap (−2.50 eV at the valence-band top and 0.26 eV at the conduction-band bottom), under the conditions of growth that favour the defect most, with a chemical potential, counted from the element at 0 K, of −1.46 eV for O, in equilibrium with elemental Se, solid Rb₂BiF₅ from Alexandria, solid Bi₂O₂Se from the Materials Project and solid Rb₂SeO₃ (structure by analogy). Under the conditions that favour it least, it costs 0.36 eV more. Where the energy is below zero, the defect would form until it had moved the Fermi level.", "At a charge of +1 the defect can capture an electron from the conduction-band bottom, which frees 2.45 eV. Its luminescence isn't settled, since its levels aren't, so these numbers are only for information. The atoms then move, by 3.8 amu^½ Å in mass-weighted distance, and give 1.12 eV to phonons, so the emission peaks at 1.34 eV. Of that relaxation, 0.45 eV is the correction for the cell's size, mostly for the ions' polarisation beyond it. The motion and its forces are only those within the cell. By the forces that set off that motion, the phonons' mean energy is 66 meV, and so the Huang–Rhys factor is 17. That makes the band 0.64 eV wide at half its height in the cold, and 0.69 eV at 300 K. The two states' parabolas cross 0.40 eV up, which is the classical barrier to capture without light. Any error in HSE06's gap passes into these energies.", "At a charge of −2 at least one starting structure didn't settle, or rearranged the whole cell, and is left out.", "These further numbers aren't settled. A state at a charge of −2 isn't counted, since the whole cell rearranged. If it is counted, then by r²SCAN's own states, at +2, +1, 0, −1 and −2, (0/−2) lies 1.28 eV below the conduction-band bottom.", "The remaining notes are on the crystal's structure and ground state.", "Without spin–orbit coupling, a wide gap in r²SCAN of an oxide of Bi is typically within about 10% of the measured edge of absorption."]}, "run_times": {"this_property": ["Our DFT code, r²SCAN single point (18 atoms, 36 k-points): 13 s on 4 vCPUs (AMD EPYC).", "Our DFT code, HSE06 single point with band energies (18 atoms, 30 k-points, bands at 3 k-points): 82 s on 16 vCPUs (AMD EPYC).", "Our DFT code, r²SCAN single point with band energies (18 atoms, 75 k-points, bands at 4 k-points): 53 s on 4 vCPUs (Intel Xeon).", "Our DFT code, r²SCAN DFPT Γ-point phonons, permittivity and Born charges with their ground state (18 atoms, 36 k-points, further k-points of its own for the field's response): 70 s on 16 vCPUs (AMD EPYC).", "pydefect, finite-size charge corrections, 14 runs: 2 to 4 s each on 4 vCPUs, summing to 33 s.", "Its runs, timed or not, include those on the perfect crystal, and any on an element, but not those behind its hull of competing phases."]}}